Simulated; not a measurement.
{"formula": "Ba2ZnSb2", "space_group": "Ibam", "property": "lattice thermal conductivity", "of": {"temperature_K": 300}, "method": {"name": "the phonons' Boltzmann equation with three-phonon, four-phonon and isotope scattering, and wave-like tunnelling between branches, on forces from r²SCAN+rVV10", "program": "The DFT code, phono3py 4.13 and FourPhonon 1.3, with our own scripts for the force constants", "known_error": "In our test of r²SCAN near 300 K on 44 crystals that are bonded in three dimensions, it lay typically 13% above single crystals' measured values and 50% above polycrystals', and one in ten was off by a factor of 2."}, "notes": ["The conductivity is a mean over directions, for the perfect lattice as it is at 0 K, whether or not that survives to this temperature.", "The force constants were fitted to the forces in 128 randomly displaced supercells, with Born charges found by perturbation theory with r²SCAN.", "The strongest bonds set the cubic forces' share, which says little of a loosely held atom.", "The carriers' medians are weighted by the heat that each mode carries, and that of the free path needn't be the product of the other two. These medians follow whichever modes still carry the heat, so more scattering can raise them.", "Branches are counted from the lowest at each wavevector.", "The phonons' mesh has 990 wavevectors, and a listed mode's share of the heat is that of all its equivalent wavevectors together. The modes nearest Γ also stand for the longer waves that the mesh misses, so their shares, and those of the lowest frequencies, depend on the mesh.", "Tunnelling between branches is in the conductivity, and is left out of the shares of the heat and of the medians.", "The grains' walls are taken to scatter every phonon. The values by axis within one grain have the bulk crystal's tunnelling.", "Wavevectors q are in the reciprocal axes of the conventional cell. After ≡ comes the shortest equivalent one.", "The values leave out spin–orbit coupling.", "The remaining notes are on the crystal's structure and ground state.", "Without spin–orbit coupling, a narrow gap in r²SCAN+rVV10 of a compound of Sb, Te, Hg or Tl can be too wide as well as too narrow.", "With spin–orbit coupling a gap in r²SCAN+rVV10 is usually too narrow, so it needn't be nearer the real one than the gap without."], "structure": {"cell": {"a": 7.197, "b": 14.161, "c": 6.966}, "sites": [["Ba", "8j", 0.2038, 0.3632, 0], ["Zn", "4a", 0, 0, 0.25], ["Sb", "8j", 0.2054, 0.1104, 0]], "relaxed_in": "r²SCAN+rVV10", "starting_structure": "a measured one from the Crystallography Open Database"}, "values": {"conductivity_W_per_m_K": 1.7, "conductivity_by_axis_W_per_m_K": {"a": 1.7, "b": 1.4, "c": 2.0}, "isotopically_pure_conductivity_W_per_m_K": 1.7, "conductivity_in_100_nm_grains_W_per_m_K": 1.2, "conductivity_by_axis_within_one_100_nm_grain_W_per_m_K": {"a": 1.2, "b": 0.98, "c": 1.5}, "frequency_below_which_heat_is_carried_in_100_nm_grains_cm-1": {"50%": 42, "90%": 87}, "percent_of_heat_by_the_lowest_three_branches_in_100_nm_grains": 67, "lattice_thermal_diffusivity_mm2_per_s": 1.5, "isochoric_heat_capacity_MJ_per_m3_K": 1.14, "heat_carriers": {"median_free_path_nm": 23, "median_speed_km_per_s": 1.7, "median_lifetime_ps": 11, "percent_of_heat_capacity_that_carries_half_the_heat": 1.5}, "frequency_below_which_heat_is_carried_cm-1": {"50%": 34, "90%": 82}, "percent_of_heat_by_frequency_cm-1": {"0 to 10": 8, "10 to 20": 16, "20 to 30": 21, "30 to 40": 15, "40 to 50": 11, "50 to 60": 9, "60 to 70": 5, "70 to 80": 4, "80 to 90": 4, "90 to 100": 3, "over 100": 3}, "percent_of_heat_by_branch": {"1": 28, "2": 23, "3": 24, "4": 3, "5": 2, "6": 1, "7 to 30": 18}, "modes_that_carry_the_most_heat": [{"branch": 3, "at": "q = (1/9, 1/5, 1/11)", "equivalent_wavevectors": 8, "frequency_cm-1": 26, "speed_km_per_s": 3.1, "lifetime_ps": 30, "percent_of_heat": 2.5}, {"branch": 1, "at": "q = (1/9, 0, 0)", "equivalent_wavevectors": 2, "frequency_cm-1": 9, "speed_km_per_s": 1.7, "lifetime_ps": 230, "percent_of_heat": 2.1}, {"branch": 3, "at": "q = (1/9, 1/5, 0)", "equivalent_wavevectors": 4, "frequency_cm-1": 23, "speed_km_per_s": 3.2, "lifetime_ps": 39, "percent_of_heat": 2.0}, {"branch": 2, "at": "q = (0, 1/5, 0)", "equivalent_wavevectors": 2, "frequency_cm-1": 7, "speed_km_per_s": 1.5, "lifetime_ps": 260, "percent_of_heat": 1.7}, {"branch": 1, "at": "q = (1/9, 0, 1/11)", "equivalent_wavevectors": 4, "frequency_cm-1": 11, "speed_km_per_s": 1.7, "lifetime_ps": 110, "percent_of_heat": 1.6}, {"branch": 3, "at": "q = (0, 1/5, 1/11)", "equivalent_wavevectors": 4, "frequency_cm-1": 21, "speed_km_per_s": 3.1, "lifetime_ps": 34, "percent_of_heat": 1.6}, {"branch": 3, "at": "q = (1/9, 0, 1/11)", "equivalent_wavevectors": 4, "frequency_cm-1": 23, "speed_km_per_s": 3.3, "lifetime_ps": 29, "percent_of_heat": 1.5}, {"branch": 1, "at": "q = (0, 1/5, 1/11)", "equivalent_wavevectors": 4, "frequency_cm-1": 11, "speed_km_per_s": 1.7, "lifetime_ps": 94, "percent_of_heat": 1.3}], "heat_capacity_weighted_anharmonic_linewidth_percent_of_frequency": 1.7, "cubic_forces_at_classical_thermal_displacements_percent_of_harmonic": 22, "four_phonon_percent_of_heat_carrying_phonons_scattering": 6, "tunnelling_percent_of_conductivity": 6}, "ground_state": {"method": "r²SCAN+rVV10", "program": "dft", "energy_above_hull_meV_per_atom": 0, "magnetic_order": "none"}, "notes_on_the_results": {"notes": ["The conductivity would be 6% higher without four-phonon scattering, and unchanged in the relaxation-time approximation.", "Our own correction for the longest sound waves, which phono3py's mesh samples poorly, gives 10% of the conductivity.", "Tunnelling isn't calculated again for the mean values without four-phonon scattering, with one isotope of each element and in grains, but is held at 0.10 W/(m K).", "By the fitted force constants, the lowest optical mode at Γ is 57 cm⁻¹, moving the atoms mostly along a, with 54% of its kinetic energy on Sb and 45% on Ba; and the lowest mode of the waves that double the cell, at the zone-boundary point q = (0, 0, 1) ≡ (0, 1, 0), is 24 cm⁻¹, moving the atoms mostly along c, with 44% of its kinetic energy on Sb, 43% on Ba and 14% on Zn. Under 40 cm⁻¹ the fit can be off by tens of cm⁻¹, and can hide a weak instability.", "A separate calculation of its harmonic spectrum, by frozen waves, found no imaginary mode at its own wavevectors."]}, "run_times": {"this_property": ["Drawing of randomly displaced supercells: 1 s on 4 vCPUs (Intel Xeon).", "r²SCAN+rVV10 single point, 130 runs: from 7 s (30 atoms, 6 k-points) to 43 s (50 atoms, 12 k-points) on 16 vCPUs (AMD EPYC), summing to 33 min.", "r²SCAN+rVV10 single point, 2 runs (30 atoms, 4 k-points): 18 to 20 s each on 4 vCPUs (AMD EPYC).", "r²SCAN DFPT permittivity and Born charges with their ground state (10 atoms, 128 k-points, further k-points of its own for the field's response): 93 s on 16 vCPUs (AMD EPYC).", "phono3py and FourPhonon, phonon Boltzmann transport with three-phonon scattering and randomly sampled four-phonon processes, after a fit of force constants to given forces (10 atoms, 990 three-phonon q-points): 3.0 min on 16 vCPUs (Intel Xeon).", "Together these used 10 vCPU-hours."]}}